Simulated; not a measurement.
{"material": "amorphous Hf₈₅Al₁₅ oxynitride with 15% N", "family": "amorphous high-κ oxides", "design": {"base": "Hf", "second": "Al", "second_percent": 15, "third": null, "third_percent": 0, "fourth": null, "fourth_percent": 0, "nitrogen": 15}, "nominal_atomic_percent": {"Al": 5.38, "Hf": 30.46, "N": 9.62, "O": 54.54}, "method": "The learned potential PET-MAD-S 1.6 cooled 6 melts of about 100 atoms (starting temperature 3900 to 4500 K) at 87 to 99 K/ps, with its pressure corrected to DFT's, to 45% of their starting temperature, and then to 300 K in a few ps. r²SCAN+rVV10 then relaxed each glass's atoms and volume at 0 K. Springs kept the hot anions from pairing. So fast a quench leaves more disorder than a real glass has, and the composition may really crystallise or unmix. VASP then calculated the cells in r²SCAN+rVV10 at one k-point, without spin. A cell counts as relaxed if no force is over 0.15 eV/Å. A learned potential proposes how the ions follow a strain or a field, and directions in which it slides are pinned. That can leave one cell's modulus a fifth too high. The moduli are Voigt's averages, an upper bound. Neighbours are counted within 1.32 times the cation's usual distance to its three nearest anions, and their means are over the cations. The mean bond length averages each kind of bond's median. The formation energy is from the elements' crystals and molecules, whose runs had their own cutoff and k-meshes, with no correction. The electrons' responses are plain r²SCAN's. The spectrum is of independent electrons on a finer mesh, with the empty bands raised by HSE06's shift. Tauc's line is fitted where α is 30,000 to 200,000 per cm, and no gap is given where it ends well below the cells' lowest transitions. The index is at 633 nm, from ε∞ in a finite field, with that spectrum's dispersion.", "check_against_measurements": {"summary": "Against measurements on dense films and bulk glasses of oxides and oxynitrides, this method's mean error, and its root-mean-square error in a change, were: density 1% low and 5% (45 cases); Young's modulus 18% low and 21% (29 cases); index 1% high and 3% (34 cases); dielectric constant κ 3% low and 37% (76 cases); Tauc gap 13% low and 23% (31 cases, and 1 with no value). Over amorphous materials of all sorts, they were 1% high and 2% for 50 bond lengths, and 1% high and 13% for 53 coordination numbers. No formation energy or thermal conductivity was compared.", "properties": {"density": {"bar": "met", "least_change_taken_as_resolved": "12%"}, "Young's modulus": {"bar": "missed, with an error in a change of 21% (23% among films), against a bar of 11% and 64% for predicting no change", "least_change_taken_as_resolved": "26%"}, "refractive index": {"bar": "missed, with an error in a change of 4.1% among films, against a bar of 3.5% and 19% for predicting no change", "least_change_taken_as_resolved": "7%"}, "dielectric constant κ": {"bar": "missed, with an error in a change of 37% (45% among films), against a bar of 15% and 90% for predicting no change", "least_change_taken_as_resolved": "57%"}, "Tauc gap": {"bar": "missed, with an error in a change of 23%, against a bar of 9% and 39% for predicting no change", "least_change_taken_as_resolved": "26%"}, "mean bond length": {"bar": "missed, with an error in a change of 2.7% among films, against a bar of 2% and 22% for predicting no change", "least_change_taken_as_resolved": "4%"}, "mean coordination number": {"bar": "missed, with an error in a change of 13% (15% among films), against a bar of 10% and 69% for predicting no change", "least_change_taken_as_resolved": "17%"}}}, "density_g_per_cm3": {"mean": 8.939, "standard_error": 0.061, "cells": 6}, "youngs_modulus_gpa": {"mean": 154.559, "standard_error": 7.241, "cells": 6}, "refractive_index": {"mean": 2.154, "standard_error": 0.01, "cells": 4}, "static_dielectric_constant": {"mean": 19.743, "standard_error": 0.802, "cells": 4}, "tauc_gap_ev": {"mean": 4.3, "standard_error": 0.109, "cells": 4}, "mean_coordination": {"mean": 5.94, "standard_error": 0.052, "cells": 6}, "mean_bond_length_angstrom": {"mean": 2.079, "standard_error": 0.005, "cells": 6}, "formation_energy_ev_per_atom": {"mean": -3.325, "standard_error": 0.013, "cells": 6}, "reuss_lower_bound_on_youngs_modulus_gpa": 143.957, "neighbours": {"Al": {"N": {"number": 0.75, "median_distance_angstrom": 1.856}, "O": {"number": 3.875, "median_distance_angstrom": 1.827}}, "Hf": {"N": {"number": 1.082, "median_distance_angstrom": 2.132}, "O": {"number": 5.087, "median_distance_angstrom": 2.107}}, "N": {"Al": {"number": 0.414, "median_distance_angstrom": 1.856}, "Hf": {"number": 3.431, "median_distance_angstrom": 2.132}}, "O": {"Al": {"number": 0.377, "median_distance_angstrom": 1.827}, "Hf": {"number": 2.845, "median_distance_angstrom": 2.107}}}, "spectrum": {"note": "Near and below the gap it includes the defect states that so fast a quench leaves.", "photon_energy_ev": [3.3, 3.8, 4.3, 4.8, 5.3, 5.8, 6.3, 6.8, 7.3], "epsilon_2": [0.0, 0.0, 0.016, 0.321, 1.142, 2.204, 2.854, 3.762, 4.515]}, "notes_on_the_results": {"remarks": ["HSE06's highest filled and lowest empty levels at Γ, which may be a defect's, lie 4.58, 4.30, 4.18, 4.34 eV apart in the cells. It puts the six levels on each side of the gap 0.92 eV further apart, on average, than r²SCAN does.", "Tauc's line is fitted to the cells' mean r²SCAN spectrum of independent electrons, raised by that much, where α is 30,000 to 200,000 cm⁻¹. α first reaches 10,000 cm⁻¹ at 4.55 eV and 100,000 cm⁻¹ at 5.25 eV.", "The cells' own indices are 2.183, 2.145, 2.154, 2.135, and those cells' mean density is 8.906 g/cm³."]}, "run_times": ["melt and quench on the learned potential PET-MAD-S 1.6 (with VASP's single points, to correct its pressure), 6 runs (98 to 103 atoms): 5,694 to 10,044 s each on 4 vCPUs (AMD EPYC).", "r²SCAN+rVV10 relaxation in VASP, 6 runs (98 to 103 atoms): 302 to 502 s each on 16 vCPUs (AMD EPYC, Intel Xeon).", "r²SCAN response to a field in VASP, 4 runs (98 to 103 atoms): 1,153 to 2,288 s each on 16 vCPUs (AMD EPYC, Intel Xeon).", "r²SCAN+rVV10 force constants in VASP, 4 runs (98 to 103 atoms): 561 to 811 s each on 16 vCPUs (AMD EPYC, Intel Xeon).", "r²SCAN+rVV10 elastic constants in VASP, 6 runs (98 to 103 atoms): 873 to 1,300 s each on 16 vCPUs (AMD EPYC, Intel Xeon).", "HSE06 levels in VASP, 4 runs (98 to 103 atoms): 159 to 264 s each on 16 vCPUs (AMD EPYC, Intel Xeon).", "r²SCAN optical spectrum in VASP, 4 runs (98 to 103 atoms): 486 to 862 s each on 16 vCPUs (AMD EPYC, Intel Xeon)."]}